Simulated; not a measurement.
{"formula": "CaTiTeO6", "space_group": "P312", "property": "Raman spectrum", "method": {"name": "harmonic modes at Γ, from force constants, Born charges and Raman tensors by perturbation theory in r²SCAN, with Placzek's formula for a powder's areas at 532 nm and 300 K, off resonance", "program": "The DFT code, with our own scripts for the modes, their symmetries and their areas", "known_error": "In our tests on 40 insulators, half of 110 measured Raman lines were met within 1.4%, and nine in ten within 7%; the line of largest area was the one that is measured strongest in 8 of 10 crystals (whose spectra we took from memory), and no efficiency was set against a measured one."}, "notes": ["Strongest means of largest area. Widths aren't calculated, and a narrow line may stand taller.", "Only a few kinds of bond are examined in naming a mode's motion, so it may also stretch others.", "Stability away from Γ wasn't calculated.", "The values leave out spin–orbit coupling.", "The remaining notes are on the crystal's structure and ground state.", "In a wide-gap oxide of Ti, V, Nb, Ta, Mo or W, the gap in r²SCAN is typically 0 to 15% below the measured edge of absorption, by our tests."], "values": {"lines_allowed_by_symmetry": 11, "strongest_line_cm-1": 695, "strongest_line_percent_of_area": 46, "strongest_line_efficiency_1e-9_per_cm_per_sr": 380, "total_efficiency_1e-9_per_cm_per_sr": 840, "lines": [{"frequency_cm-1": 191, "symmetry": "E", "area_percent_of_strongest": 3, "kinetic_energy_and_motion": "Ca 86%"}, {"frequency_cm-1": 235, "symmetry": "E", "area_percent_of_strongest": 12, "kinetic_energy_and_motion": "O 98%"}, {"frequency_cm-1": 316, "symmetry": "E", "area_percent_of_strongest": 16, "kinetic_energy_and_motion": "O 77%"}, {"frequency_cm-1": 336, "symmetry": "A1", "area_percent_of_strongest": 9, "kinetic_energy_and_motion": "O 100%"}, {"frequency_cm-1": 366, "symmetry": "E", "area_percent_of_strongest": 6, "kinetic_energy_and_motion": "Ti 59%, Te 24%, O 17%"}, {"frequency_cm-1": 439, "symmetry": "E", "area_percent_of_strongest": 15, "kinetic_energy_and_motion": "O 90%; stretches Ti–O"}, {"frequency_cm-1": 499, "symmetry": "E", "area_percent_of_strongest": 22, "kinetic_energy_and_motion": "O 95%; stretches Ti–O"}, {"frequency_cm-1": 579, "symmetry": "E", "area_percent_of_strongest": 4, "kinetic_energy_and_motion": "O 96%; stretches Te–O"}, {"frequency_cm-1": 661, "symmetry": "A1", "area_percent_of_strongest": 27, "kinetic_energy_and_motion": "O 100%; stretches Ti–O"}, {"frequency_cm-1": 679, "symmetry": "E", "area_percent_of_strongest": 6, "kinetic_energy_and_motion": "O 92%; stretches Te–O"}, {"frequency_cm-1": 695, "symmetry": "A1", "area_percent_of_strongest": 100, "kinetic_energy_and_motion": "O 100%; stretches Te–O"}], "optical_modes_by_where_symmetry_allows_them": {"Raman": "3A1", "infrared": "5A2", "Raman and infrared": "8E"}, "mean_electronic_permittivity": 3.91}, "structure": {"cell": {"a": 5.16, "c": 5.007}, "sites": [["Ca", "1a", 0, 0, 0], ["Ti", "1d", "1/3", "2/3", 0.5], ["Te", "1f", "2/3", "1/3", 0.5], ["O", "6l", 0.3758, 0.0061, 0.7131]], "relaxed_in": "r²SCAN", "starting_structure": "a calculated one, made by putting other elements into a structure from the Materials Project or the Crystallography Open Database and relaxing it with the learned potential PET-OMat"}, "ground_state": {"method": "r²SCAN", "program": "dft", "energy_above_hull_meV_per_atom": 0, "magnetic_order": "none"}, "notes_on_the_results": {"notes": ["In the vibration at 695 cm⁻¹, with the largest move of an atom taken as 0.1 Å, the first-order changes of length include +0.10 Å for Te–O (1.93 Å long), −0.02 Å for Ti–O (1.97 Å long) and −0.06 Å for Ca–O (2.40 Å long).", "Polar modes are given at their transverse frequencies, with only the Raman area that is scattered within about 15 cm⁻¹ of those. Their longitudinal and oblique waves scatter at other frequencies, up to 747 cm⁻¹, and are left out of the lines, the total and the shares."]}, "run_times": {"this_property": ["r²SCAN DFPT Γ-point phonons, permittivity and Born charges with their ground state (9 atoms, 96 k-points, further k-points of its own for the field's response): 18 s on 16 vCPUs (AMD EPYC).", "r²SCAN DFPT Raman tensors and χ⁽²⁾ with their ground state (9 atoms, 3×3×3 k-mesh, 4×4×4 k-mesh for the density and further k-points of its own for the field's response): 37 s on 16 vCPUs (Intel Xeon).", "Together these used 15 vCPU-minutes."]}}